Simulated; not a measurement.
{"step": "SiF2CH3* → CH3* + SiF2*", "face": "C54-TiSi₂(111)", "about": "Part of a network of reactions for the thermal atomic layer deposition of TiSi2 on itself. The slab was cut from the crystal at rev-vdW-DF2's lattice (a = 4.805, b = 8.267, c = 8.541 Å), and is 6.9 Å thick, with its lowest 42% of atoms held and Si outermost. In rev-vdW-DF2 it had the lowest surface energy of 26 endings of 9 low-index faces that aren't polar, each in its smallest cell, at chemical potentials midway between those of the film's equilibria with its two neighbouring solids. In rev-vdW-DF2's tests of this slab with Cl, CO and an adatom, a finer k-mesh than the energies' moved an energy of adsorption by up to 0.01 eV (1.1%), a wider cell (where the site was the same) by 0.006 eV (0.5%), and more held layers by 0.04 eV (3.5%), where the percentages are of those energies' mean size. The film is taken to be this form of the crystal, though it may grow in another, or be amorphous.", "method": "Plane-wave PAW DFT in our DFT code. rev-vdW-DF2 made the structures and vibrations, from starts that learned potentials proposed, and r²SCAN+rVV10, optB88-vdW and RPBE are single points on those structures. optB88-vdW is close kin to rev-vdW-DF2, so their agreement shows little, and RPBE has no dispersion, so it binds large fragments too weakly. A star marks what is adsorbed. Each fragment is alone in its cell on a clean face, where a film that grows is crowded and rough. Energies are electronic, with no zero-point energy unless they say so. The slab is Ti24Si48, with its lowest 30 atoms held, in a cell of 1.36 nm² by 25 Å, with a dipole correction. Its k-mesh is 2×2 shifted for structures and 3×3 for energies, which are extrapolated from a Gaussian smearing of 0.2 eV. Each energy had a search for lower electronic states. rev-vdW-DF2's also tested for a magnet, and the other methods have spin only where it found one. Wavenumbers are with the slab held still, so by the reduced mass the stretch of a bond to one of its atoms is too low, by up to about half where that atom is much the lighter. Reactants and products are each at their lowest found, and apart, from runs that aren't among those timed here. Atoms count as bonded within 1.22 times the sum of their covalent radii plus 0.1 Å, and hollows of different stacking aren't told apart.", "search": "The learned potential PET-MAD began 18 scans and 40 guesses with the bonds half made, and refined the lowest, which it also tried at 24 other places. Another learned potential climbed from 32 copies of the lowest tops. DFT tried 3 of the lowest paths, and a lower one may exist. Moves between sites and conformers are taken to be faster than the step. One calculator jumped between all these structures, which is the likely cause of any warning on its trajectory's energy.", "known_errors": ["Against 15 barriers of small molecules on Ru, Rh, Ir and NiAl, derived from measurements (three are those of functionals that match molecular beams, one of them RPBE), the mean absolute error was 0.41 eV (46% of the mean size) in rev-vdW-DF2, 0.50 (55%) in r²SCAN+rVV10, 0.35 (39%) in optB88-vdW and 0.16 (18%) in RPBE. On average rev-vdW-DF2 put the 7 from the gas 0.56 eV (77%) too low, the 5 splittings on the surface 0.29 eV (31%) too low and the 3 recombinations 0.28 eV (22%) too high. In rev-vdW-DF2, 29 differences between them of over 0.2 eV (0.87 on average) were 58% off, and 86% had the right sign. So rev-vdW-DF2 missed our pass mark (0.2 eV and 25%, with differences under 50% off and 85% right in sign). RPBE met it. Trends between faces are barely tested. No measured case had a halogen, a precursor or a large ligand, or was on Mo or a silicide.", "A random 162 steps were searched again on PET-MAD alone, about three times as hard and from another seed. In rev-vdW-DF2 its top was over 0.1 eV lower (about 14% of a typical barrier) in 24, and that much higher in 11. Only 10 of the lower ones were converged saddles that lead to the products, and those were at most 0.5 eV lower.", "As a test of the program alone, VASP made r²SCAN+rVV10 single points on the same structures for 1099 steps of smaller fragments without spin. Its barriers differed from our DFT code's by a mean 0.004 eV (0.6% of their mean size), and by at most 0.03."], "outcome": "The top is a saddle that was converged on DFT's forces, with a negative curvature along its mode. DFT relaxations from its two sides gave the structures before and after it. Those could stop at 0.05 eV/Å, so either may be a shelf and no true minimum.", "top_above_the_reactants_eV": {"rev-vdW-DF2": 0.74, "r²SCAN+rVV10": 0.75, "optB88-vdW": 0.81, "RPBE": 0.72, "range": "0.09 eV, 12% of their mean size (0.07 eV without RPBE)"}, "reaction_energy_eV": {"rev-vdW-DF2": 0.32, "r²SCAN+rVV10": 0.33, "optB88-vdW": 0.41, "RPBE": 0.39, "range": "0.09 eV, 25% of their mean size (0.09 eV without RPBE)", "signs": "agree"}, "rates": {"about": "By transition-state theory, at kT/h over the highest in free energy of the top and the two sides, with no tunnelling, diffusion or count of equivalent paths. Where two fragments meet, a constant is per site, and is to be multiplied by both coverages. The adsorbate's atoms vibrate harmonically on a rigid slab, with imaginary modes and those under 50 cm⁻¹ raised to that, which understates the entropy of what is loosely bound.", "°C": [200, 300, 400], "forward": {"rev-vdW-DF2_zero_point_change_to_the_top_eV": -0.02, "rev-vdW-DF2_prefactor_over_the_top_at_300_°C_per_s": "1.0e+12", "log10_rate_constant_per_s": {"rev-vdW-DF2": [4.4, 5.8, 6.7], "r²SCAN+rVV10": [4.2, 5.6, 6.6], "optB88-vdW": [3.6, 5.1, 6.1], "RPBE": [4.6, 5.9, 6.8], "range": [1.0, 0.8, 0.7], "range_without_RPBE": [0.8, 0.7, 0.6]}}, "backward": {"rev-vdW-DF2_zero_point_change_to_the_top_eV": 0.0, "rev-vdW-DF2_prefactor_over_the_top_at_300_°C_per_s": "2.3e+12", "log10_rate_constant_per_s": {"rev-vdW-DF2": [7.9, 8.7, 9.3], "r²SCAN+rVV10": [7.8, 8.6, 9.2], "optB88-vdW": [8.1, 8.9, 9.4], "RPBE": [8.9, 9.5, 9.9], "range": [1.1, 0.9, 0.7], "range_without_RPBE": [0.3, 0.3, 0.2]}}}, "in_rev-vdW-DF2": {"apart": {"SiF2CH3*": "Si to 1 Si and 1 Ti", "CH3*": "C to 1 Si", "SiF2*": "Si to 2 Si and 1 Ti"}, "along_the_path": {"before": {"eV_against_the_top_on_the_structures_mesh": -0.68, "parting_C1–Si5_Å": 1.88, "bonded": "Si to 1 Si and 1 Ti"}, "top": {"eV_against_the_top_on_the_structures_mesh": 0.0, "parting_C1–Si5_Å": 2.2, "bonded": "C to 1 Si; Si to 1 Si and 1 Ti"}, "after": {"eV_against_the_top_on_the_structures_mesh": -0.43, "parting_C1–Si5_Å": 3.44, "bonded": "C to 1 Si; Si to 1 Si and 1 Ti"}}, "at_the_top": {"bonds_to_the_slab_Å": {"C1–Si(s)": [2.17], "Si5–Ti(s)": [2.5], "Si5–Si(s)": [2.55]}, "own_bonds_Å": {"C1–H2": 1.1, "C1–H3": 1.1, "C1–H4": 1.11, "C1–Si5": 2.2, "Si5–F6": 1.62, "Si5–F7": 1.62}, "bader_charge_e": -0.55, "bader_charges_e": {"C1": -0.72, "H2": 0.04, "H3": 0.05, "H4": 0.07, "Si5": 1.74, "F6": -0.87, "F7": -0.86}, "work_function_eV": {"clean": 4.68, "with_it": 4.74}, "d_band_centre_of_the_bonded_atoms_when_clean_eV": 1.13, "largest_move_of_a_slab_atom_Å": 0.32, "wavenumbers_cm-1": "178i 47 76 103 141 161 178 274 302 358 394 655 695 778 818 1221 1369 1394 2896 2974 3036", "structure_Å": "C1 0.00 0.00 2.25; H2 1.09 -0.04 2.09; H3 -0.30 0.99 2.62; H4 -0.19 -0.68 3.11; Si5 -1.42 -1.50 1.49; F6 -0.79 -2.72 2.35; F7 -2.58 -0.94 2.47; Si(s) -0.43 0.45 0.17; Ti(s) -1.76 -1.50 -0.99"}}, "run_times": ["a search for a fragment's poses with the learned potential PET-MAD (79 atoms): 465 s on 16 vCPUs (AMD EPYC).", "a search for a step's saddles with the learned potential PET-MAD (79 atoms): 500 s on 16 vCPUs (AMD EPYC).", "rev-vdW-DF2 search for a saddle and its ends in our DFT code, with the learned potential PET-MAD choosing the steps (79 atoms): 726 s on 16 vCPUs (AMD EPYC).", "rev-vdW-DF2 relaxation of a slab in our DFT code (72 atoms): 25 s on 16 vCPUs (AMD EPYC).", "rev-vdW-DF2 single point on a slab in our DFT code, with a search for lower electronic states, 3 runs (72 to 79 atoms): 14 to 272 s each on 16 vCPUs (AMD EPYC).", "r²SCAN+rVV10 single point on a slab in our DFT code, with a search for lower electronic states, 2 runs (72 to 79 atoms): 85 to 147 s each on 16 vCPUs (AMD EPYC).", "optB88-vdW single point on a slab in our DFT code, with a search for lower electronic states, 2 runs (72 to 79 atoms): 27 to 54 s each on 16 vCPUs (AMD EPYC).", "RPBE single point on a slab in our DFT code, with a search for lower electronic states, 2 runs (72 to 79 atoms): 19 to 45 s each on 16 vCPUs (AMD EPYC).", "searches for saddles and their ends with a learned potential, and not DFT (79 atoms): 21 s on one shared H100.", "rev-vdW-DF2 force constants of an adsorbate by finite differences in our DFT code, 2 runs (79 atoms): 257 to 386 s each on 16 vCPUs (AMD EPYC)."]}